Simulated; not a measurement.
{"formula": "SrTi2Sb2O", "space_group": "P4/mmm", "property": "Bader charges", "method": {"name": "r²SCAN, with Bader's analysis of the density", "program": "our DFT code", "known_error": "In our tests on over 100 crystals, our DFT code's and VASP's mean charges of an element differed by 0.01 e in the median, and by about 0.3 e at most, in perchlorates, where our DFT code's match a calculation with all the electrons."}, "notes": ["A Bader charge is not an oxidation state: in a salt it's usually smaller, and in an alloy it also counts how the atoms share the space.", "Our own script averages the atoms' charges, and gives any maximum of the density on a bond between two like atoms of a non-metal or metalloid to those atoms.", "Electrons between the atoms, as in an electride, count as an atom's unless the density has a maximum there.", "The values leave out spin–orbit coupling.", "The remaining notes are on the crystal's structure and ground state.", "r²SCAN can give a metal moments that are too large, or that the real one lacks, and can choose the wrong order."], "caution": "The crystal's structure or ground state is in some doubt; see the notes after the results.", "values": {"mean_charges_e": {"Sr": 1.44, "Ti": 1.44, "Sb": -1.46, "O": -1.39}, "mean_basin_volumes_Å3": {"Sr": 20.8, "Ti": 10.7, "Sb": 39.0, "O": 12.8}}, "structure": {"cell": {"a": 4.089, "c": 7.959}, "sites": [["Sr", "1a", 0, 0, 0], ["Ti", "2e", 0, 0.5, 0.5], ["Sb", "2h", 0.5, 0.5, 0.2455], ["O", "1b", 0, 0, 0.5]], "relaxed_in": "r²SCAN", "starting_structure": "a calculated one, made by putting other elements into a structure from the Materials Project or the Crystallography Open Database and relaxing it with the learned potential PET-OMat"}, "ground_state": {"method": "r²SCAN", "program": "our DFT code", "energy_above_hull_meV_per_atom": 0, "magnetic_order": "antiferromagnetic"}, "notes_on_the_results": {"notes": ["The remaining notes are on the crystal's structure and ground state.", "In its magnetic order, a distortion shifts atoms by up to 0.03 Å, which is averaged out in the structure that is given.", "The ground state's bands, in r²SCAN, touch or overlap only slightly, and that functional can close a real gap.", "Spin–orbit coupling takes the ground state's density of states at the Fermi level from 0.10 to 0.14 per eV per atom."]}, "run_times": {"this_property": ["Our DFT code, r²SCAN single point with Bader charges (24 atoms, 200 k-points, spin-polarised): 46 s on 16 vCPUs (AMD EPYC)."]}}